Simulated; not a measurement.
{"material": "amorphous Si₇₅Zr₂₅ oxynitride with 62% N", "nominal_atomic_percent": {"N": 37.46, "O": 22.96, "Si": 29.68, "Zr": 9.89}, "how_its_cells_were_made": "The learned potential PET-MAD-S 1.6 cooled 6 melts of about 101 atoms (starting temperature 3600 to 4200 K) at 80 to 92 K/ps, with its pressure corrected to DFT's, to 45% of their starting temperature, and then to 300 K in a few ps. VASP, in r²SCAN+rVV10 without spin, then relaxed each glass's atoms and volume at 0 K. Springs kept the hot anions from pairing. So fast a quench leaves more disorder than a real glass has, and the composition may really crystallise or unmix.", "cell": "Number 5 of 6. One cell's values scatter about the glass's.", "atoms_in_the_cell": {"N": 38, "O": 23, "Si": 30, "Zr": 10}, "structure": {"method": "A learned potential's quench, last relaxed in r²SCAN+rVV10 by our DFT code.", "cubic_cell_side_angstrom": 10.786, "positions_angstrom": {"N": [[9.98, 7.92, 1.91], [10.37, 5.06, 2.46], [6.19, 7.24, 6.34], [5.24, 6.4, 8.82], [4.43, 3.79, 9.57], [1.44, 5.26, 5.92], [7.71, 4.43, 1.46], [8.49, 10.64, 9.86], [6.27, 9.16, 8.39], [4.14, 3.21, 6.9], [9.66, 2.77, 0.97], [1.8, 4.36, 8.44], [3.98, 8.42, 6.58], [6.74, 9.8, 2.79], [4.22, 5.5, 5.33], [1.11, 1.25, 2.04], [7.06, 2.4, 10.65], [3.44, 0.47, 0.6], [8.1, 0.25, 7.47], [7.92, 6.79, 2.87], [9.16, 10.11, 5.02], [1.01, 1.17, 10.35], [0.14, 0.64, 7.85], [6.33, 9.87, 5.59], [1.54, 6.77, 1.44], [10.35, 6.85, 4.42], [1.26, 9.33, 0.68], [5.96, 10.58, 10.66], [10.4, 5.65, 7.76], [5.62, 1.09, 8.39], [2.99, 1.71, 8.51], [8.67, 3.63, 3.91], [5.8, 3.4, 4.61], [2.4, 4.84, 3.25], [4.21, 8.43, 0.18], [1.07, 8.8, 6.17], [7.02, 1.96, 2.57], [3.29, 2.12, 3.71]], "O": [[2.02, 7.2, 8.15], [3.42, 5.81, 10.76], [1.36, 3.81, 0.94], [9.09, 4.57, 9.65], [2.45, 7.21, 4.55], [5.07, 7.97, 4.07], [7.72, 8.28, 0.36], [10.0, 7.29, 9.81], [10.02, 3.17, 6.42], [2.27, 9.87, 8.43], [3.96, 0.6, 6.13], [6.07, 6.01, 0.35], [0.58, 2.89, 4.1], [1.73, 0.54, 4.68], [9.28, 2.26, 9.14], [4.23, 10.36, 3.77], [7.55, 1.5, 5.21], [5.48, 5.52, 2.71], [5.02, 3.22, 1.32], [7.83, 6.53, 8.44], [1.04, 8.93, 3.45], [6.43, 4.69, 6.97], [9.19, 10.29, 1.8]], "Si": [[6.83, 5.87, 1.95], [5.22, 4.17, 5.99], [9.12, 3.86, 2.29], [9.31, 0.66, 8.57], [6.88, 10.7, 8.82], [5.71, 8.83, 6.86], [5.61, 9.52, 4.02], [6.42, 6.18, 7.63], [1.63, 1.86, 3.53], [4.71, 7.17, 5.44], [4.36, 1.55, 7.36], [7.27, 2.65, 4.14], [4.49, 10.02, 0.42], [2.58, 5.59, 4.76], [8.59, 3.13, 10.42], [1.3, 5.13, 1.97], [4.82, 5.37, 10.08], [0.55, 2.35, 0.82], [6.64, 3.08, 1.38], [0.86, 8.26, 1.96], [9.32, 6.12, 8.94], [0.93, 7.84, 4.72], [9.61, 6.57, 2.89], [3.24, 3.5, 8.37], [1.32, 5.75, 7.53], [1.62, 0.65, 8.78], [1.76, 0.19, 0.83], [3.47, 0.72, 4.59], [2.42, 8.65, 7.26], [7.77, 0.03, 5.82]], "Zr": [[9.5, 8.96, 0.09], [4.33, 3.94, 3.15], [8.54, 8.99, 3.27], [4.85, 1.86, 10.21], [10.41, 4.45, 4.91], [6.09, 7.97, 10.08], [2.46, 7.47, 10.5], [10.57, 3.6, 8.16], [0.12, 10.59, 5.86], [7.47, 0.37, 1.29]]}}, "density": {"method": "The volume that VASP's r²SCAN+rVV10 gave after the learned potential's quench.", "known_error": "It was 4% from the measured density (root mean square) in 45 oxide glasses and dense films.", "g_per_cm3": 3.51}, "thermal_conductivity": {"method": "Calculated by the harmonic theory of Allen and Feldman, in r²SCAN+rVV10 without spin, by our plane-wave PAW DFT code. That relaxed the cell's atoms again at its volume, to 0.003 eV/Å, and found its force constants by perturbation theory, at 500 eV and Γ. They were interpolated to 4×4×4 wavevectors, with the long-ranged forces of the Born charges. A mode's diffusivity sums its couplings to the others by the heat flux, and we gave that sum's delta function a Gaussian's standard deviation of 1.6 meV, which is four spacings of the lower half of the modes. The modes have Bose–Einstein statistics, and the structure is frozen at every temperature. Anharmonicity, the long free paths of sound waves, any electrons' heat and a film's interfaces are left out.", "known_error": "It usually reads low, and it failed its check on films. For about 55 bulk oxide glasses at room temperature, it gave a median 0.8 of the measured value, and 0.65 to 1.1 for eight in ten. About a quarter of those were measured as diffusivities, which we multiplied by our own heat capacities. For 19 oxide and nitride films the median was 0.8 too, but that range was 0.5 to 1.6, and it predicted the changes between one laboratory's films no better than assuming none. In–Zn and In–Ga–Zn oxides read 0.45 to 0.75, and no oxide of Hf or Zr could be checked. Other temperatures are nearly unchecked, and the cold values can be much lower still, as Si₃N₄'s was at 100 K.", "at_300_k_w_per_m_k": 0.978, "along_x_y_and_z_at_300_k_w_per_m_k": [1.01, 0.985, 0.94], "by_temperature_w_per_m_k": {"100 K": 0.422, "150 K": 0.624, "200 K": 0.776, "250 K": 0.89, "300 K": 0.978, "400 K": 1.1, "500 K": 1.17, "600 K": 1.22}}, "dielectric_response": {"method": "Perturbation theory in r²SCAN+rVV10 by our DFT code, on a shifted 2×2×2 mesh, with the ions' part from the harmonic modes at Γ. One soft mode can dominate that part in a cell.", "known_error": "These weren't themselves checked against measurements. In 356 oxide cells both constants were a median 2% above those of a method in VASP, whose static constant erred by about 25% against measured oxides. That one was 1.6 to 1.8 times too high for five of nine films with much La or Zr, and only 0.4 to 0.6 of the four highest measured constants, those of Nb₂O₅, SrTa₂O₆, LaLuO₃ and a bismuth borate.", "electronic_dielectric_constant": 4.14, "static_dielectric_constant": 10.7, "mean_born_charges_e": {"N": -2.55, "O": -2.16, "Si": 3.35, "Zr": 4.62}}, "run_times": ["r²SCAN+rVV10 relaxation, perturbation theory with a field and Allen–Feldman sums in our DFT code (101 atoms): 407 s on 16 vCPUs (AMD EPYC)."]}